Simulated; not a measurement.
{"property": "XPS core-level shifts at a defect", "host": "diamond", "formula": "C", "space_group": "Fd-3m", "defect": "N on a site of C next to S on a site of C", "symbol": "N_C–S_C(+1)", "charge": 1, "series": ["Core-level shifts of N in diamond", "Core-level shifts of S in diamond", "Core-level shifts of the host's atoms around a guest on a site of C next to S on a site of C in diamond"], "method": "Every value is calculated by DFT, and not measured, in the plane-wave PAW program VASP 6.6.1. The cell has 216 sites, on a lattice from r²SCAN in our DFT code, with one mean-value k-point, a cutoff of 410 eV and the PAW files C, N and S_GW. The start is the lowest state of this charge in an earlier search of many sites, shapes and spins, in r²SCAN and HSE06. Its relaxation is in the meta-GGA r²SCAN, as a closed shell. That state's bonds, charges and core levels are used to choose at most three atoms, within 5.5 Å of the defect. On that structure, r²SCAN, the screened hybrid HSE06 and the GGA PBEsol give each one's binding energy as the difference of two total energies (ΔSCF), without and with a whole core hole. Its electron leaves the cell, the valence electrons relax, and the atoms and the other core electrons are held. The hole has no spin, and there is no spin–orbit coupling. Such an energy holds a constant of the PAW file, so only its shift is given, from a reference in the same supercell. Our own code aligns each cell with the perfect one by its far atoms' core levels, and takes out the potential of a charged defect's images, as Kumagai and Oba's point charges (Phys. Rev. B 89, 195205) in the crystal's calculated static permittivity. The warm-ups start from neutral atoms' density, which in a charged cell draws a harmless warning from VASP's mixer (BRMIX).", "definitions": "A positive shift is to a higher binding energy. It's that between two peaks of one sample, with one Fermi level, in the limit of few defects. A defect that moves the Fermi level also moves all the peaks together, which isn't counted. A charged defect's own potential is counted, with no screening by free carriers or by a nearby defect of the other sign. The initial-state part is from the Kohn–Sham core level in the ground state, and the screening part is the rest, which is negative where the electrons screen the hole better than at the reference. The final state is the one that an SCF with a closed shell reached, and there are no satellites, widths or intensities. Few atoms lie beside a dilute defect, so a shift doesn't show that its peak could be seen. A small v is a vacancy.", "lab_check": "This method missed its lab check, whose mark was a mean miss of 25%. On 36 shifts of a host's atom with one or two known bonds changed, r²SCAN's mean miss was 0.63 eV, or 56% of the measured shifts' mean size (59% in HSE06 and 52% in PBEsol). Of the 34 that were measured at 0.3 eV or more, it gave 33 the right sign and 1 almost no shift, but it gave the smaller shift of Si–H in silicon the wrong sign. All are lines of O, C, Si, Ge or As, so no metal's line was checked, and none was measured at a lone defect in a bulk crystal. They are of the same bond at a surface, at an interface or in a film, where its strain, screening and charge differ. Our shift was too large in 13 of the 14 where our defect was charged (mostly O–H), and too small in 15 of the 22 where it was neutral. On 6 shifts between two forms of a guest, mostly in heavily doped or implanted samples, r²SCAN's mean miss was 2.55 eV (89%), with every sign right. Most of that miss is from two shifts in SiO₂ between forms of opposite charge, which it made about 2.5 times too large.", "known_error": "In our tests in r²SCAN, a cell about twice as large moved 35 shifts at 16 charged defects by a mean 0.02 eV (1.5% of their mean size) and at most 0.08, and 12 shifts at 6 neutral ones by a mean 0.04 eV (6%) and at most 0.15, at a deep defect in silicon. A cutoff of 600 eV with harder PAW files for the light elements moved 20 shifts by a mean 0.01 eV (0.7%). Like atoms' core levels in the perfect cells differ by up to 0.04 eV, and mostly by under 0.01, so a shift of under 0.1 eV means little. Searching 61 defects again, with three times the random moves, found a lower state at 7 of their 183 stable charges (4%).", "notes": ["With one k-point, atoms that should be alike beside a deep defect in silicon can differ in their places and shifts, and the most shifted of them is the one given. This host has shown the same error.", "In our tests on a few gas molecules, the frozen core of this PAW file for S made S 2p shifts about 6% larger than all-electron ΔSCF's in PySCF."], "lines": [{"line": "N 1s", "atom": "N1", "which": "the defect's own N", "neighbours_in_r²SCAN": "3 C at 1.45 Å", "against": "the line of N_C(+1) in the same crystal", "shift_eV": {"r²SCAN": -3.5, "HSE06": -3.68, "PBEsol": -3.42}, "agreement_between_methods": "The three methods agree on the sign. They span 0.26 eV, or 7% of their mean size.", "parts_in_r²SCAN_eV": {"initial_state": -4.01, "screening": 0.51}, "alignment_and_images_included_in_r²SCAN_eV": 0.09, "reference_sites_in_r²SCAN": [{"neighbours": "4 C at 1.56 Å"}]}, {"line": "S 2p", "atom": "S2", "which": "the defect's own S", "neighbours_in_r²SCAN": "3 C at 1.67 to 1.68 Å and 1 N at 2.15 Å", "against": "the line of S_C(+2) in the same crystal", "shift_eV": {"r²SCAN": -3.7, "HSE06": -3.81, "PBEsol": -3.53}, "agreement_between_methods": "The three methods agree on the sign. They span 0.28 eV, or 8% of their mean size.", "parts_in_r²SCAN_eV": {"initial_state": -4.01, "screening": 0.31}, "alignment_and_images_included_in_r²SCAN_eV": -0.65, "reference_sites_in_r²SCAN": [{"neighbours": "4 C at 1.70 Å"}]}, {"line": "C 1s", "atom": "C8", "which": "the C whose bonds the defect changes most, or one of several such, which is on or near a site of its own, 1.7 Å from the nearest part of the defect", "neighbours_in_r²SCAN": "3 C at 1.51 to 1.54 Å and 1 S at 1.68 Å", "against": "the line of C in the perfect crystal", "shift_eV": {"r²SCAN": 1.5, "HSE06": 1.52, "PBEsol": 1.48}, "agreement_between_methods": "The three methods agree on the sign. They span 0.04 eV, or 3% of their mean size.", "parts_in_r²SCAN_eV": {"initial_state": 1.57, "screening": -0.07}, "alignment_and_images_included_in_r²SCAN_eV": 0.71, "reference_sites_in_r²SCAN": [{"neighbours": "4 C at 1.54 Å"}]}], "structure_in_r²SCAN": {"shape": "One N lies 0.50 Å from a 4-fold site of C, with 3 C at 1.45 Å. One S lies on a 4-fold site of C, with 3 C at 1.67 to 1.68 Å and 1 N at 2.15 Å. Those two atoms are 2.15 Å apart.", "largest_force_eV_per_Å": 0.02, "triplet_above_the_closed_shell_at_this_structure_and_k_point_eV": 2.84, "nearest_and_most_shifted_atoms": {"columns": "atom, x, y and z (Å from the defect's middle), and initial-state shift (eV; C 1s, N 1s and S 2p) from its own site in the perfect crystal, or for one of the defect's own atoms from its reference", "rows": ["N1 0.618 -0.618 0.623 -4.01", "S2 -0.618 0.618 -0.623 -4.01", "C3 1.272 0.494 1.274 +1.54", "C4 -0.494 -1.272 1.274 +1.54", "C5 1.271 -1.271 -0.494 +1.55", "C6 -1.570 -0.380 -1.571 +1.56", "C7 0.380 1.571 -1.571 +1.56", "C8 -1.568 1.568 0.381 +1.57", "C9 2.164 -0.340 2.165 +0.45", "C10 0.340 -2.164 2.165 +0.45", "C11 2.164 -2.163 0.340 +0.46", "C12 -0.567 2.398 -2.398 +0.89", "C13 -2.398 0.567 -2.398 +0.89", "C14 -2.397 2.397 -0.567 +0.90", "C15 0.326 1.425 2.104 +0.96", "C16 -1.425 -0.326 2.104 +0.96", "C17 -0.566 2.361 1.233 +1.14", "C18 -2.361 0.567 1.233 +1.14"]}, "references": {"N_C(+1)": "One N lies on a 4-fold site of C, with 4 C at 1.56 Å.", "S_C(+2)": "One S lies on a 4-fold site of C, with 4 C at 1.70 Å."}, "primitive_cell_Å": ["0.0000 1.7799 -1.7799", "-1.7799 -1.7799 0.0000", "0.0000 1.7799 1.7799"], "supercell_matrix": [[-3, 0, 3], [-3, 0, -3], [-3, -6, -3]], "nearest_image_Å": 10.7}, "run_times": ["r²SCAN relaxation in VASP, with core levels and a triplet's single point, 3 runs (216 atoms): 276 to 302 s each on 16 vCPUs (AMD EPYC, Intel Xeon).", "r²SCAN relaxation of the perfect cell in VASP, with core levels and Bader charges (216 atoms): 156 s on 16 vCPUs (AMD EPYC).", "r²SCAN single point in VASP, and its Bader charges in critic2 (216 atoms): 141 s on 16 vCPUs (AMD EPYC).", "r²SCAN single points without a core hole and with each, in VASP, from a semilocal warm-up, 4 runs (216 atoms): 184 to 591 s each on 16 vCPUs (AMD EPYC).", "HSE06 single point without a core hole, in VASP, from a semilocal warm-up, 4 runs (216 atoms): 342 to 394 s each on 16 vCPUs (AMD EPYC, Intel Xeon).", "HSE06 single point with a core hole, in VASP, from a semilocal warm-up, 6 runs (216 atoms): 237 to 509 s each on 16 vCPUs (AMD EPYC, Intel Xeon).", "PBEsol single points without a core hole and with each, in VASP, from a semilocal warm-up, 4 runs (216 atoms): 126 to 228 s each on 16 vCPUs (AMD EPYC, Intel Xeon).", "PBEsol single point without a core hole, in VASP, from a semilocal warm-up (216 atoms): 80 s on 16 vCPUs (AMD EPYC)."]}